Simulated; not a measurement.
{"material": "amorphous Si₆₈Al₃₂ oxynitride with 49% N", "nominal_atomic_percent": {"Al": 12.91, "N": 29.23, "O": 30.42, "Si": 27.44}, "how_its_cells_were_made": "The learned potential PET-MAD-S 1.6 cooled 6 melts of about 99 atoms (starting temperature 3700 to 4300 K) at 81 to 94 K/ps, with its pressure corrected to DFT's, to 45% of their starting temperature, and then to 300 K in a few ps. VASP, in r²SCAN+rVV10 without spin, then relaxed each glass's atoms and volume at 0 K. Springs kept the hot anions from pairing. So fast a quench leaves more disorder than a real glass has, and the composition may really crystallise or unmix.", "cell": "Number 5 of 6. One cell's values scatter about the glass's.", "atoms_in_the_cell": {"Al": 13, "N": 29, "O": 30, "Si": 27}, "structure": {"method": "A learned potential's quench, last relaxed in r²SCAN+rVV10 by our DFT code.", "cubic_cell_side_angstrom": 10.406, "positions_angstrom": {"Al": [[6.38, 2.95, 10.31], [2.87, 2.97, 2.66], [3.1, 5.48, 7.69], [3.16, 1.39, 5.97], [5.19, 1.67, 4.17], [4.75, 7.39, 2.28], [10.18, 7.76, 4.95], [0.13, 2.8, 3.72], [3.65, 4.31, 0.03], [6.19, 5.04, 8.44], [0.69, 7.47, 8.66], [3.48, 9.97, 8.2], [1.02, 4.19, 8.58]], "N": [[7.22, 3.67, 1.43], [1.84, 9.55, 4.15], [1.4, 6.93, 4.38], [5.61, 0.04, 0.8], [2.91, 5.13, 5.94], [0.63, 10.13, 1.68], [8.11, 5.02, 3.69], [0.28, 4.36, 4.76], [2.97, 0.15, 1.5], [4.53, 2.13, 2.58], [4.22, 8.09, 3.92], [9.05, 1.18, 6.18], [7.84, 6.18, 0.45], [5.67, 3.23, 7.98], [4.85, 8.89, 8.73], [4.41, 2.35, 10.32], [1.46, 0.88, 6.34], [9.36, 6.97, 8.68], [4.22, 1.24, 7.52], [9.13, 6.52, 5.9], [9.19, 8.82, 3.73], [1.55, 8.19, 10.16], [7.3, 9.03, 10.1], [1.64, 1.88, 3.44], [10.32, 4.63, 9.97], [8.71, 2.36, 3.72], [5.67, 5.81, 2.43], [5.51, 4.75, 10.18], [2.94, 3.87, 8.67]], "O": [[8.32, 3.8, 6.01], [4.05, 2.76, 5.19], [5.54, 4.91, 4.91], [2.88, 9.14, 6.76], [9.44, 8.22, 1.11], [2.78, 7.59, 2.11], [6.49, 1.94, 5.49], [6.87, 6.87, 7.74], [6.89, 7.2, 4.51], [2.12, 3.7, 1.16], [2.98, 5.92, 0.09], [7.89, 4.62, 8.72], [6.47, 9.69, 4.2], [4.67, 6.22, 7.84], [6.92, 0.58, 7.64], [7.45, 1.58, 10.05], [2.95, 4.53, 3.63], [8.25, 8.88, 6.96], [1.46, 5.98, 8.07], [10.03, 3.71, 2.13], [7.06, 8.13, 2.18], [0.87, 6.02, 1.61], [4.35, 0.29, 4.99], [9.78, 0.32, 8.27], [8.35, 0.14, 1.72], [4.97, 7.76, 0.64], [2.27, 0.14, 9.36], [0.34, 2.9, 7.69], [5.41, 8.49, 6.27], [0.42, 8.64, 6.4]], "Si": [[0.07, 1.42, 7.18], [9.1, 4.99, 5.17], [5.4, 7.72, 7.66], [1.79, 0.31, 2.81], [9.54, 9.48, 2.13], [6.56, 5.73, 3.86], [4.01, 4.4, 4.96], [7.92, 7.83, 0.75], [8.18, 2.32, 5.31], [2.52, 8.01, 3.73], [4.37, 1.12, 1.18], [1.99, 6.93, 0.82], [7.51, 8.49, 3.7], [7.31, 0.22, 0.46], [1.59, 9.64, 5.9], [8.89, 5.56, 9.59], [8.45, 7.29, 7.29], [5.56, 9.0, 10.26], [6.52, 5.22, 1.07], [8.35, 3.66, 2.64], [4.13, 2.62, 8.63], [0.62, 4.51, 1.07], [5.05, 9.16, 4.88], [5.93, 1.75, 7.17], [1.68, 5.32, 4.75], [8.44, 0.04, 7.33], [1.8, 9.83, 0.36]]}}, "density": {"method": "The volume that VASP's r²SCAN+rVV10 gave after the learned potential's quench.", "known_error": "It was 4% from the measured density (root mean square) in 45 oxide glasses and dense films.", "g_per_cm3": 2.94}, "thermal_conductivity": {"method": "Calculated by the harmonic theory of Allen and Feldman, in r²SCAN+rVV10 without spin, by our plane-wave PAW DFT code. That relaxed the cell's atoms again at its volume, to 0.003 eV/Å, and found its force constants by perturbation theory, at 500 eV and Γ. They were interpolated to 4×4×4 wavevectors, with the long-ranged forces of the Born charges. A mode's diffusivity sums its couplings to the others by the heat flux, and we gave that sum's delta function a Gaussian's standard deviation of 1.7 meV, which is four spacings of the lower half of the modes. The modes have Bose–Einstein statistics, and the structure is frozen at every temperature. Anharmonicity, the long free paths of sound waves, any electrons' heat and a film's interfaces are left out.", "known_error": "It usually reads low, and it failed its check on films. For about 55 bulk oxide glasses at room temperature, it gave a median 0.8 of the measured value, and 0.65 to 1.1 for eight in ten. About a quarter of those were measured as diffusivities, which we multiplied by our own heat capacities. For 19 oxide and nitride films the median was 0.8 too, but that range was 0.5 to 1.6, and it predicted the changes between one laboratory's films no better than assuming none. In–Zn and In–Ga–Zn oxides read 0.45 to 0.75, and no oxide of Hf or Zr could be checked. Other temperatures are nearly unchecked, and the cold values can be much lower still, as Si₃N₄'s was at 100 K.", "cautions": ["Some of these results are doubtful; see the notes after them."], "at_300_k_w_per_m_k": 1.27, "along_x_y_and_z_at_300_k_w_per_m_k": [1.39, 1.17, 1.26], "by_temperature_w_per_m_k": {"100 K": 0.507, "150 K": 0.785, "200 K": 0.996, "250 K": 1.15, "300 K": 1.27, "400 K": 1.43, "500 K": 1.53, "600 K": 1.59}, "notes_on_the_results": {"cautions": ["In this cell, the Bragg reflections are near or over our limit for a glass, so there may be some crystalline order.", "In this cell, some interpolated modes away from Γ are imaginary, and are left out.", "In this cell, halving or doubling the Gaussian changes the value at 100 K by 23%."]}}, "dielectric_response": {"method": "Perturbation theory in r²SCAN+rVV10 by our DFT code, on a shifted 2×2×2 mesh, with the ions' part from the harmonic modes at Γ. One soft mode can dominate that part in a cell.", "known_error": "These weren't themselves checked against measurements. In 356 oxide cells both constants were a median 2% above those of a method in VASP, whose static constant erred by about 25% against measured oxides. That one was 1.6 to 1.8 times too high for five of nine films with much La or Zr, and only 0.4 to 0.6 of the four highest measured constants, those of Nb₂O₅, SrTa₂O₆, LaLuO₃ and a bismuth borate.", "electronic_dielectric_constant": 3.3, "static_dielectric_constant": 9.82, "mean_born_charges_e": {"Al": 2.81, "N": -2.24, "O": -1.92, "Si": 3.19}}, "run_times": ["r²SCAN+rVV10 relaxation, perturbation theory with a field and Allen–Feldman sums in our DFT code (99 atoms): 389 s on 16 vCPUs (AMD EPYC)."]}